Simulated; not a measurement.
{"formula": "C40H32N2O2", "space_group": "C2", "property": "orbital make-up of the electronic states", "method": {"name": "r²SCAN+rVV10, with Löwdin's projections of the states", "program": "our DFT code", "known_error": "In our tests on 61 crystals, our DFT code and VASP agreed within 0.05 eV on a centre and 1 point on a share nine times in ten, but another choice of orbitals often changes a share by 10 to 60% of itself, and typically moves a centre by 0.1 eV, or by 0.3 for an early metal's d and 0.7 for a metal's p."}, "notes": ["Our DFT code projects the states on free atoms' orbitals, made orthogonal by Löwdin's method, and our own script averages over energy, so counts and shares are approximate.", "A shell's centre is the mean energy of the middle 80% of its filled states, over all its element's atoms, and its marks are the means around their 10% and 90% points. Its count includes its share of the bonds, so a formally empty shell has one too.", "Energies are from the valence-band top, and states are counted down to −12 eV. A shell may have gaps between its marks, so its centre is a mean and needn't be a level. Weight in a distant band can pull a mark far out, and the centre too.", "The shares of the highest filled and the lowest empty state are means over any states that are degenerate with them. Those within 0.3 eV can differ, since a flatter band nearby can outweigh that state.", "The rest of the states lies in shells that aren't named, such as most elements' outer s, or in no orbital, as between the atoms.", "The remaining notes are on the crystal's structure and ground state.", "In a crystal of molecules, the gap in r²SCAN+rVV10 was typically 35 to 45% narrower than by G₀W₀ in our tests."], "caution": "Some of these results are doubtful; see the notes after them.", "structure": {"cell": {"a": 14.45, "b": 10.435, "c": 9.559, "beta": 99.45}, "sites": [["C", "4c", 0.0099, 0, 0.2465], ["C", "4c", 0.0174, 0.4741, 0.3372], ["C", "4c", 0.0181, 0.8678, 0.2802], ["C", "4c", 0.0309, 0.384, 0.4453], ["C", "4c", 0.0559, 0.0401, 0.8643], ["C", "4c", 0.0763, 0.4757, 0.2322], ["C", "4c", 0.0888, 0.8229, 0.4017], ["C", "4c", 0.1006, 0.8182, 0.9065], ["C", "4c", 0.1044, 0.2931, 0.4498], ["C", "4c", 0.1145, 0.9492, 0.945], ["C", "4c", 0.1214, 0.1992, 0.5579], ["C", "4c", 0.1472, 0.3879, 0.2352], ["C", "4c", 0.1565, 0.724, 0.9856], ["C", "4c", 0.1636, 0.2941, 0.3434], ["C", "4c", 0.1839, 0.9819, 0.0612], ["C", "4c", 0.1912, 0.1097, 0.5596], ["C", "4c", 0.2242, 0.759, 0.0974], ["C", "4c", 0.2357, 0.2016, 0.3498], ["C", "4c", 0.2385, 0.8888, 0.1356], ["C", "4c", 0.2491, 0.1101, 0.4546], ["H", "4c", 0.0562, 0.0671, 0.31], ["H", "4c", 0.0433, 0.6364, 0.7254], ["H", "4c", 0.0635, 0.141, 0.892], ["H", "4c", 0.0638, 0.5478, 0.1496], ["H", "4c", 0.0729, 0.7269, 0.4355], ["H", "4c", 0.0774, 0.1989, 0.6392], ["H", "4c", 0.0931, 0.8887, 0.4912], ["H", "4c", 0.1586, 0.8211, 0.3712], ["H", "4c", 0.145, 0.6243, 0.9554], ["H", "4c", 0.1916, 0.3893, 0.1537], ["H", "4c", 0.1923, 0.0818, 0.0917], ["H", "4c", 0.2024, 0.0378, 0.6427], ["H", "4c", 0.1946, 0.541, 0.5417], ["H", "4c", 0.2081, 0.4149, 0.7752], ["H", "4c", 0.2184, 0.7048, 0.7294], ["H", "4c", 0.2337, 0.1859, 0.8416], ["O", "4c", 0.0537, 0.558, 0.6675], ["N", "4c", 0.0354, 0.7809, 0.7945]], "relaxed_in": "r²SCAN+rVV10", "starting_structure": "a measured one from the Crystallography Open Database"}, "values": {"filled_shells": {"C 2p": {"electrons_per_atom": 2.8, "centre_eV": -5.2, "lower_mark_eV": -9.8, "upper_mark_eV": -1.5}, "H 1s": {"electrons_per_atom": 0.7, "centre_eV": -6.17, "lower_mark_eV": -10.3, "upper_mark_eV": -3.5}, "O 2p": {"electrons_per_atom": 4.7, "centre_eV": -4.74, "lower_mark_eV": -9.5, "upper_mark_eV": -1.2}, "N 2p": {"electrons_per_atom": 3.6, "centre_eV": -4.62, "lower_mark_eV": -10.1, "upper_mark_eV": -1.6}}, "shares_within_0.3_eV_of_the_valence_band_top_percent": {"C 2p": 83, "O 2p": 14, "the rest": 2}, "shares_within_0.3_eV_of_the_conduction_band_bottom_percent": {"C 2p": 79, "N 2p": 16, "H 1s": 1, "the rest": 4}, "shares_of_the_highest_filled_state_percent": {"C 2p": 82, "O 2p": 15, "the rest": 2}, "shares_of_the_lowest_empty_state_percent": {"C 2p": 80, "N 2p": 15, "H 1s": 1, "the rest": 4}}, "ground_state": {"method": "r²SCAN+rVV10", "program": "our DFT code", "energy_above_hull_meV_per_atom": 154, "magnetic_order": "none"}, "notes_on_the_results": {"notes": ["What a shell has below the lowest energy that is counted, as in the 2s bands of N, O and F, is left out, so its count can be short. That limit may run through a band here, so the marks and centres of H 1s and N 2p may depend on it.", "The remaining notes are on the crystal's structure and ground state.", "Its volume ends 5% smaller than in the measured structure from which it began. The calculation leaves out thermal and zero-point expansion."]}, "run_times": {"this_property": ["Our DFT code, r²SCAN+rVV10 single point with density of states (76 atoms, 3×3×3 k-mesh, 294-point k-mesh for the density of states): 3.7 min on 16 vCPUs (AMD EPYC)."]}}